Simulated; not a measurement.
{"film": "amorphous In–Ga–Zn oxide (In:Ga:Zn = 2:3:1)", "defect": "one added H", "method": "Plane-wave PAW DFT in VASP 6.6.1, with the potentials In_d, Ga_d_GW, Zn, O and H, at 450 eV, in a periodic amorphous cell of about 72 metal atoms, made self-consistent at the one k-point (¼, ¼, ¼). Each run begins with a rough one in PBEsol, which in a charged cell gives a BRMIX warning, as it starts from neutral atoms. Every run is a single point at a structure that r²SCAN relaxed in our DFT code, in a cell that a learned potential had quenched. A defect's structure is a minimum from a search about one site. It needn't be the lowest there, nor its charge the stable one. The cell has one defect for about 100 O, and a uniform background cancels any charge. Its O are matched to the perfect film's by the least movement, which also names any vacant site, and a distance from the defect is from the nearest of that site and its H. r²SCAN and LAK are meta-GGAs, and HSE06 is a screened hybrid. A quadrupole coupling, as NMR sees it, is C_Q = eQV_zz/h, where V_zz is the largest principal value in size of the electric field gradient at the nucleus, with the atoms at rest and no spin. η is that tensor's asymmetry, from 0 to 1, and near 1 the sign of C_Q means little. Q is 2.85783 for ²H, −25.58 for ¹⁷O, 772 for ¹¹⁵In, 107 for ⁷¹Ga and 122 for ⁶⁷Zn, in mb (Pyykkö, Mol. Phys. 116, 1328, 2018), the last good to 8%. The cores are frozen, so their polarisation is left out. The atoms described are any H, any hydroxyl's O, the nearest metal to any H on metal and, where electrons are trapped, the nearby metal or pair of metals whose spheres gain most s electrons in r²SCAN. Beside an H, those must also match the metals that hold the electrons in our DFT code. If that leaves no O or no metal, the most changed one is added, which is that within 4 Å whose 1s level the defect moves most, up or down. In, Ga and Zn count as bonded to O within 2.65, 2.35 and 2.5 Å, and to H within 2.45, 2.2 and 2.25, and H to O within 1.3.", "film's_making": "The film is modelled by 8 cubic, periodic and stoichiometric cells of 174 atoms, with no surface and no hydrogen of their own. A learned potential cooled each from a melt, at 10 K/ps from 1,900 to 700 K, at no pressure. r²SCAN relaxed the cells to zero pressure, though a cube keeps a shear stress of about 1 GPa, and aged them: it put a vacancy (neutral, and +2) or a proton at each O, or a hydride beside each metal atom, relaxed, undid that and relaxed again, and kept any form that was over 0.04 eV lower with no O–O or metal–metal bond. A wider search can still find lower ones. A sputtered or ALD film isn't made so, and its structure may differ.", "known_errors": "Against PySCF's r²SCAN with all electrons in 11 small molecules, the gradients at In, Ga and Zn were on average 10 to 12% too small with the usual potentials, and 2 to 4% with semicore ones, which free the next s and p shells. With either they were about 4% too small at O, and 3% too large at H. In four cells of amorphous InGaZnO₄, semicore potentials raised In's by 10%, Ga's by 9% and Zn's by 4%. No value here is corrected for that. In five defects' cells with the usual potentials, a cutoff of 600 eV or four k-points moved an element's in r²SCAN by under 1% on average. No larger cell was tried, and no second code has repeated a film.", "lab_check": "Against seven measured couplings of Zn, Ga and O in crystalline oxides and hydroxides, r²SCAN's median miss was 20%, which misses our bar of 15%, LAK's 20% and HSE06's 18%. r²SCAN's were 20 to 26% too small at three Ga, 43% at the one Zn, and up to 17% too large at three O. With semicore potentials, which we tried afterwards, its median miss was 18%. We found none at In or H, or in a film.", "series": "Quadrupole couplings: added H atoms in amorphous In–Ga–Zn oxide (In:Ga:Zn = 2:3:1)", "cell": {"name": "cell 5, site 133", "atoms_with_no_defect": "In24 Ga36 Zn12 O102", "side_Å": 12.95, "film's_density_g/cm³": 5.81}, "charge": "−1", "hydrogen_is": "H on metal", "atoms_within_4_Å_of_the_defect_or_described_below,_by_their_numbers_in_this_cell,_xyz_in_Å": "H 174: 0.00 0.00 0.00; Ga 47: 0.68 1.11 0.98; In 5: 0.44 -1.91 0.12; O 138: 2.32 -1.11 -0.31; O 133: -0.82 1.17 2.18; O 127: 1.42 2.23 -0.22; O 139: -2.61 0.63 -0.10; O 106: -1.25 -2.11 -1.15; O 81: -0.50 -1.88 2.01; O 95: 1.81 0.45 2.32; Zn 65: 2.38 -0.03 -1.83; Ga 30: -2.81 -1.06 -0.78; O 141: 0.80 -0.20 -3.05; In 16: 0.12 -0.45 3.44; O 93: -1.82 1.15 -2.82; In 15: -2.67 2.29 -1.35; In 10: -3.05 1.24 1.85; Ga 39: 0.54 3.64 -0.90; O 74: -1.28 3.59 -0.38; In 6: -0.28 -2.08 -3.25; O 170: 1.68 -3.34 1.01", "about_this_form": ["This form came from a search for H on metal, which usually isn't the lowest at this charge: in r²SCAN a hydroxyl beside a metal–metal bond is often lower.", "The film doesn't go back once this defect is undone, so its changes include a lasting rearrangement."], "nuclei": [{"nucleus": "²H of atom 174", "is": "an H on metal", "neighbours_(and_how_many_O_each_metal_has)": "Ga at 1.63 Å (3 O), In at 1.96 Å (4 O); nearest O at 2.59 and 2.60 Å", "C_Q_MHz": {"r²SCAN": 0.07, "LAK": 0.073, "HSE06": 0.072}, "η": {"r²SCAN": 0.32, "LAK": 0.31, "HSE06": 0.32}}, {"nucleus": "¹⁷O of atom 170", "is": "the most changed O within 4 Å", "neighbours_(and_how_many_O_each_metal_has)": "Ga at 1.85 Å (5 O), In at 2.09 Å (4 O), In at 2.12 Å (6 O)", "from_the_defect_Å": 3.87, "in_the_perfect_film": "Ga at 1.78 Å (4 O), In at 2.05 Å (5 O), In at 2.18 Å (6 O)", "moved_from_there_Å": 0.15, "in_the_perfect_film_in_r²SCAN": {"C_Q_MHz": 5.26, "η": 0.39}, "C_Q_MHz": {"r²SCAN": 4.77, "LAK": 4.45, "HSE06": 5.0}, "η": {"r²SCAN": 0.44, "LAK": 0.46, "HSE06": 0.44}}, {"nucleus": "⁷¹Ga of atom 47", "is": "the nearest metal to an H on metal", "neighbours": "O at 1.80, 1.88 and 1.92 Å; H at 1.63 Å; nearest metal In at 2.97 Å", "from_the_defect_Å": 1.63, "in_the_perfect_film": "O at 1.81, 1.88, 1.89 and 1.89 Å; nearest metal In at 2.91 Å", "moved_from_there_Å": 0.41, "in_the_perfect_film_in_r²SCAN": {"C_Q_MHz": 21.1, "η": 0.93}, "C_Q_MHz": {"r²SCAN": 24.0, "LAK": 23.9, "HSE06": 24.5}, "η": {"r²SCAN": 0.74, "LAK": 0.74, "HSE06": 0.79}}], "other_atoms_within_4_Å": {"columns": "the atom (and its neighbours), its distance from the defect in Å, C_Q in MHz in the perfect film in r²SCAN, the same here in r²SCAN, LAK and HSE06, and η here in r²SCAN", "rows": ["In 5 (4 O and 1 H, was 5 O) 1.96 -207 253 249 266 0.51", "O 138 (InGaZn) 2.59 4.84 4.45 4.19 4.57 0.51", "O 133 (In2GaZn) 2.60 -3.65 -2.95 -2.90 -2.98 0.78", "O 127 (Ga2) 2.65 -4.80 4.67 4.38 -4.89 1.00", "O 139 (In2Ga) 2.69 5.36 5.50 5.12 5.71 0.81", "O 106 (In3Ga) 2.71 -2.95 -2.63 -2.53 -2.72 0.81", "O 81 (In3) 2.80 4.07 4.36 4.09 4.57 0.31", "O 95 (InGa2Zn) 2.98 -3.23 -3.64 -3.47 -3.71 0.49", "Zn 65 (4 O) 3.00 32.1 28.0 28.7 28.7 0.85", "Ga 30 (4 O) 3.10 11.2 11.3 11.2 11.8 0.37", "O 141 (In3Zn) 3.16 -1.99 -1.48 -1.39 -1.51 0.72", "In 16 (6 O) 3.47 263 173 172 183 0.85", "O 93 (In2Ga) 3.55 5.29 5.19 4.78 5.45 0.26", "In 15 (5 O) 3.77 180 181 179 190 0.61", "In 10 (5 O) 3.77 246 -160 -160 -168 0.82", "Ga 39 (4 O) 3.79 -15.2 -14.0 -13.9 -14.5 0.68", "O 74 (InGa2) 3.83 5.94 5.72 5.35 5.95 0.28", "In 6 (6 O) 3.87 -135 -129 -128 -137 0.98"]}, "run_times": ["r²SCAN ground state, with core levels and field gradients, in VASP, 2 runs (174 to 175 atoms): 699 to 768 s each on 16 vCPUs (Intel Xeon).", "LAK ground state, with core levels and field gradients, in VASP (175 atoms): 699 s on 16 vCPUs (AMD EPYC).", "HSE06 ground state, with core levels and field gradients, in VASP (175 atoms): 3,294 s on 16 vCPUs (AMD EPYC)."]}